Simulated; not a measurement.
{"formula": "RhAuGe2", "space_group": "R-3m", "property": "plasma frequency and Fermi velocity", "method": {"name": "r²SCAN", "program": "The DFT code and BoltzTraP2 26.3.1", "known_error": "In our tests on 28 metals, its plasma frequencies missed the measured ones by 13% in the median and were mostly too high, most of all in the magnets Fe and FeSn, at 1.7 and 2.6 times the measured."}, "notes": ["BoltzTraP2 interpolated the bands from 2148 irreducible k-points. The sums over the Fermi surface are at 300 K, without spin–orbit coupling. The plasma frequency is Drude's, unscreened. All electrons are taken to have one mean free path λ, which isn't calculated. Correlations that make electrons heavier are left out."], "structure": {"cell": {"a": 3.057, "c": 25.646}, "sites": [["Rh", "3a", 0, 0, 0], ["Au", "3b", 0, 0, 0.5], ["Ge", "6c", 0, 0, 0.4036]], "relaxed_in": "r²SCAN", "starting_structure": "a calculated one from the Alexandria database"}, "values": {"plasma_frequency_eV": 3.04, "rms_fermi_velocity_1e5_m_per_s": 3.14, "resistivity_times_mean_free_path_1e-16_ohm_m2": 18.8, "lowest_plasma_frequency_eV": 2.85, "highest_plasma_frequency_eV": 3.13, "resistivity_times_mean_free_path_along_best_axis_1e-16_ohm_m2": 17.9, "resistivity_times_mean_free_path_along_worst_axis_1e-16_ohm_m2": 21.2}, "ground_state": {"method": "r²SCAN", "program": "dft", "energy_above_hull_meV_per_atom": 141, "magnetic_order": "none"}, "notes_on_the_results": {"notes": ["The plasma frequency is 3.13 eV in the ab plane and 2.85 along c, with a root mean square of 3.04. On their own k-mesh, these sums have 0.62 states per eV and atom at the Fermi level.", "The resistivity times λ is 17.9 × 10⁻¹⁶ Ω m² in the ab plane and 21.2 along c, with a harmonic mean of 18.8."]}, "run_times": {"this_property": ["r²SCAN single point with band energies, 5 runs (4 atoms, 784 k-points): from 15 s (bands at 132 k-points) to 25 s (bands at 320 k-points) on 4 vCPUs (Intel Xeon), summing to 1.8 min.", "r²SCAN single point with band energies, 2 runs (4 atoms, 784 k-points): 11 s (bands at 968 k-points) and 29 s (bands at 2,148 k-points) on 16 vCPUs (Intel Xeon).", "BoltzTraP2, band interpolation and Boltzmann transport, 4 runs (4 atoms, 3 bands): from 6 s (132 irreducible k-points) to 33 s (2,148 irreducible k-points) on 4 vCPUs (AMD EPYC), summing to 56 s.", "Together these used 21 vCPU-minutes."]}}